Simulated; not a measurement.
{"formula": "InSe", "space_group": "R3m", "property": "a dopant's or impurity's charge states, levels and formation energy", "of": {"defect": "interstitial B"}, "series": ["Guests between the atoms in InSe (R3m)", "B between the atoms in different crystals"], "results": {"r²SCAN+rVV10": {"method": {"name": "r²SCAN+rVV10 supercell at one k-point, searched from several starting structures in PBEsol, corrected for its size, and set against HSE06's band edges", "program": "VASP 6.6.1 for the supercells and the alignment of the band edges, and our DFT code for the host's permittivities, gap in HSE06 and competing phases, with our own scripts for the search, the relaxations and the size correction", "known_error": "As it's run here, against 10 measured levels of interstitials (all in Si or Ge), this method was 0.08 eV off on average, or 7% of the gap (18% at worst), where guessing mid-gap is 27% off. Any that it didn't find in the gap (2) count as at its edge. That passed our mark. The tests of the method as it's run here weren't blind: the calculation, and our rules for which values count, were refined after results on those cases had been seen, though nothing was fitted to them. Formation energies were checked only for 8 interstitial 3d metals in Si, and were 0.43 eV (16%) from measured ones on average, and mostly too low.", "formation_energies": "They are VASP's, and aren't shifted to our DFT code's, since no repeat in that code gave one. Only one of the host's elements is set by our DFT code's formation energy of the host. VASP's PAW files here are lighter, and on 247 binary compounds such files' formation energies differed from our DFT code's by 2% on average, but by up to 0.6 eV an ion in oxides."}, "values": {"stable_charges": null, "transition_levels": null, "formation_energy_with_fermi_level_at_valence_band_top_eV": null, "formation_energy_with_fermi_level_in_mid_gap_eV": null}}, "HSE06": {"method": {"name": "HSE06 supercell at one k-point, with the atoms relaxed from where r²SCAN+rVV10 left them after a search in PBEsol, and corrected for its size", "program": "Our DFT code, after the semilocal runs in VASP 6.6.1, with our own scripts for the search, the relaxations and the size correction", "known_error": "As it's run here, against 9 measured levels of interstitials (all in Si or Ge), this method was 0.13 eV off on average, or 12% of the gap (28% at worst), where guessing mid-gap is 26% off. Any that it didn't find in the gap (2) count as at its edge. That missed our pass mark, since it lacked over a fifth of the levels. It gave no value for 1 more. The tests of the method as it's run here weren't blind: the calculation, and our rules for which values count, were refined after results on those cases had been seen, though nothing was fitted to them."}, "values": {"stable_charges": null, "transition_levels": null}}, "DD-RSH-CAM": {"method": {"name": "DD-RSH-CAM supercell at one k-point, with the atoms relaxed from where r²SCAN+rVV10 left them after a search in PBEsol, and corrected for its size", "program": "Our DFT code, after the semilocal runs in VASP 6.6.1, with our own scripts for the search, the relaxations and the size correction", "known_error": "As it's run here, against 9 measured levels of interstitials (all in Si or Ge), this method was 0.23 eV off on average, or 20% of the gap (54% at worst), and mostly too high, where guessing mid-gap is 26% off. Any that it didn't find in the gap (2) count as at its edge. That missed our pass mark, since it lacked over a fifth of the levels. It gave no value for 1 more. The tests of the method as it's run here weren't blind: the calculation, and our rules for which values count, were refined after results on those cases had been seen, though nothing was fitted to them."}, "values": {"stable_charges": null, "transition_levels": null}}}, "explaining_quantities": {"about": "These are for the first supercell, and the charges that came out stable, except those whose energy is only an estimate. Each functional relaxes from the last one's structure, and stops once it's predicted to gain under 8 meV more (16 in r²SCAN, after its first step), so distances may be a few hundredths of an Å off its own minimum, or still the last one's. One k-point can split bonds that should be equal, by as much as 6% for a soft centre in a narrow gap, and so a splitting of that size doesn't show a real distortion. A guest's move off its site may be false too. Orbitals are Kohn–Sham ones at the supercell's one k-point, which misses the band edges, and count from that functional's own valence-band top with no correction for the cell's charge, so they aren't transition levels. The nearest atoms needn't all be bonded.", "host_band_edges_on_r²SCAN+rVV10's_structure_with_the_mean_potentials_aligned": {"r²SCAN+rVV10": {"valence_band_top_eV": 0.0, "conduction_band_bottom_eV": 0.79}, "HSE06": {"valence_band_top_eV": -0.2, "conduction_band_bottom_eV": 0.96}}, "r²SCAN+rVV10": {"moments_and_shares": "within VASP's atomic spheres", "by_charge": {"+3": {"is_settled": false, "nearest_atoms_Å": {"Se": [1.99, 2.0, 2.0], "In": [2.86]}, "the_cell's_moment_μB": 0, "highest_filled_orbital": {"eV": -0.29, "percent_on_the_guest": 1}, "lowest_empty_orbital": {"eV": 0.83, "percent_on_the_guest": 24}}, "+1": {"is_settled": false, "nearest_atoms_Å": {"Se": [1.96, 1.97, 3.26], "In": [2.2]}, "the_cell's_moment_μB": 0, "highest_filled_orbital": {"eV": -0.2, "percent_on_the_guest": 2}, "lowest_empty_orbital": {"eV": 1.17, "percent_on_the_guest": 3}}, "0": {"is_settled": false, "nearest_atoms_Å": {"Se": [1.84], "In": [2.31, 2.31, 2.82]}, "largest_move_of_a_host_atom_Å": 1.16, "the_cell's_moment_μB": 1, "moment_on_the_guest_μB": 0.07, "highest_filled_orbital": {"eV": 0.12, "percent_on_the_guest": 11}, "lowest_empty_orbital": {"eV": 0.65, "percent_on_the_guest": 9}}, "-1": {"is_settled": false, "nearest_atoms_Å": {"Se": [1.88], "In": [2.26, 2.27, 2.76]}, "largest_move_of_a_host_atom_Å": 1.24, "the_cell's_moment_μB": 0, "highest_filled_orbital": {"eV": 0.58, "percent_on_the_guest": 8}, "lowest_empty_orbital": {"eV": 1.49, "percent_on_the_guest": 19}}}}, "HSE06": {"moments_and_shares": "Hirshfeld's and Voronoi's, in our DFT code", "by_charge": {"+3": {"is_settled": false, "nearest_atoms_Å": {"Se": [1.98, 1.99, 2.0], "In": [2.86]}, "largest_move_of_a_host_atom_Å": 0.35, "the_cell's_moment_μB": 0, "highest_filled_orbital": {"eV": -0.3, "percent_on_the_guest": 1}, "lowest_empty_orbital": {"eV": 1.25, "percent_on_the_guest": 24}}, "+1": {"is_settled": false, "nearest_atoms_Å": {"Se": [1.96, 1.96, 3.26], "In": [2.2]}, "the_cell's_moment_μB": 0, "highest_filled_orbital": {"eV": -0.21, "percent_on_the_guest": 2}, "lowest_empty_orbital": {"eV": 1.56, "percent_on_the_guest": 4}}, "0": {"is_settled": false, "nearest_atoms_Å": {"Se": [1.82], "In": [2.3, 2.31, 2.84]}, "largest_move_of_a_host_atom_Å": 1.15, "the_cell's_moment_μB": 1, "moment_on_the_guest_μB": 0.12, "highest_filled_orbital": {"eV": 0.06, "percent_on_the_guest": 15}, "lowest_empty_orbital": {"eV": 1.02, "percent_on_the_guest": 13}}, "-1": {"is_settled": false, "nearest_atoms_Å": {"Se": [1.87], "In": [2.26, 2.26, 2.77]}, "largest_move_of_a_host_atom_Å": 1.24, "the_cell's_moment_μB": 0, "highest_filled_orbital": {"eV": 0.57, "percent_on_the_guest": 12}, "lowest_empty_orbital": {"eV": 1.97, "percent_on_the_guest": 23}}}}, "DD-RSH-CAM": {"moments_and_shares": "Hirshfeld's and Voronoi's, in our DFT code", "by_charge": {"+3": {"is_settled": false, "nearest_atoms_Å": {"Se": [1.99, 2.0, 2.01], "In": [2.86]}, "largest_move_of_a_host_atom_Å": 0.37, "the_cell's_moment_μB": 0, "highest_filled_orbital": {"eV": -0.33, "percent_on_the_guest": 1}, "lowest_empty_orbital": {"eV": 1.46, "percent_on_the_guest": 23}}, "+1": {"is_settled": false, "nearest_atoms_Å": {"Se": [1.96, 1.97, 3.25], "In": [2.2]}, "the_cell's_moment_μB": 0, "highest_filled_orbital": {"eV": -0.24, "percent_on_the_guest": 3}, "lowest_empty_orbital": {"eV": 1.77, "percent_on_the_guest": 3}}, "0": {"is_settled": false, "nearest_atoms_Å": {"Se": [1.83], "In": [2.31, 2.31, 2.84]}, "largest_move_of_a_host_atom_Å": 1.14, "the_cell's_moment_μB": 1, "moment_on_the_guest_μB": 0.12, "highest_filled_orbital": {"eV": 0.05, "percent_on_the_guest": 15}, "lowest_empty_orbital": {"eV": 1.29, "percent_on_the_guest": 13}}, "-1": {"is_settled": false, "nearest_atoms_Å": {"Se": [1.87], "In": [2.26, 2.26, 2.77]}, "largest_move_of_a_host_atom_Å": 1.23, "the_cell's_moment_μB": 0, "highest_filled_orbital": {"eV": 0.57, "percent_on_the_guest": 13}, "lowest_empty_orbital": {"eV": 2.2, "percent_on_the_guest": 22}}}}}, "structure": {"host": {"relaxed_in": "r²SCAN+rVV10", "relaxed_by": "our DFT code", "cell": {"a": 4.019, "c": 25.252}, "sites": [["In", "3a", 0, 0, 0], ["In", "3a", 0, 0, 0.1103], ["Se", "3a", 0, 0, 0.2832], ["Se", "3a", 0, 0, 0.4938]], "starting_structure": "a calculated one from the Materials Project"}, "defect_in_r²SCAN+rVV10": {"supercell_vectors_Å": [[-8.038, 2.32, -8.417], [-2.01, -8.122, -8.417], [-10.048, 1.16, 8.417]], "the_16_nearest_atoms_from_the_guest_by_charge_Å": {"+3, not settled": [["Se", 1.72, -0.32, -0.95], ["Se", -1.72, -0.34, -0.96], ["Se", -0.01, 0.7, 1.88], ["In", -0.01, 1.06, -2.66], ["Se", -0.01, 3.2, -1.13], ["In", -0.02, -1.71, 3.28], ["Se", -2.04, -2.7, 1.95], ["Se", 2.03, -2.71, 1.99], ["Se", 0.01, -3.94, -1.08], ["In", 1.92, -2.75, -2.4], ["In", -1.92, -2.76, -2.39], ["In", 2.14, 1.97, 3.18], ["In", -2.16, 2.0, 3.22], ["Se", 4.08, 0.77, 1.94], ["Se", -4.09, 0.8, 1.96], ["In", -4.14, 0.95, -2.42]], "+1, not settled": [["Se", -1.75, -0.45, -0.76], ["Se", 1.76, -0.41, -0.78], ["In", -0.01, 1.42, 1.69], ["Se", -0.04, 3.24, -0.27], ["In", 1.97, -2.59, 0.86], ["In", -2.0, -2.68, 0.84], ["Se", 0.02, -1.28, -3.61], ["Se", 0.03, -3.84, -0.38], ["In", 3.73, 0.91, 0.73], ["In", -3.77, 0.83, 0.76], ["Se", 1.98, 2.12, -3.53], ["In", -0.05, 1.21, 4.42], ["Se", -2.09, 2.17, -3.63], ["In", 1.94, -2.39, 3.65], ["In", -2.01, -2.49, 3.64], ["In", 1.98, 4.48, 0.88]], "0, not settled": [["Se", 0.0, -1.09, -1.48], ["In", 1.98, 0.93, 0.72], ["In", -2.0, 0.88, 0.76], ["In", -0.01, -2.74, 0.68], ["Se", -2.02, 3.14, -0.63], ["Se", 1.99, 3.2, -0.67], ["Se", -3.94, -0.3, -0.64], ["Se", 3.95, -0.23, -0.67], ["In", 2.08, 0.99, 3.49], ["In", -2.09, 0.96, 3.53], ["Se", 0.0, 2.02, -3.74], ["In", -0.02, -2.49, 3.47], ["In", -0.02, 4.33, 0.6], ["Se", 2.01, -3.85, -0.61], ["Se", -2.06, -3.85, -0.56], ["Se", 2.08, -1.39, -3.9]], "-1, not settled": [["Se", 0.0, -1.15, -1.48], ["In", 1.94, 0.92, 0.71], ["In", -1.96, 0.82, 0.78], ["In", -0.01, -2.67, 0.69], ["Se", -2.02, 3.13, -0.58], ["Se", 1.99, 3.24, -0.65], ["Se", -3.95, -0.31, -0.63], ["Se", 3.97, -0.19, -0.66], ["Se", 0.0, 2.04, -3.69], ["In", 2.13, 1.09, 3.48], ["In", -0.02, -2.42, 3.47], ["In", -2.14, 1.04, 3.54], ["Se", 2.0, -3.85, -0.58], ["In", -0.03, 4.33, 0.64], ["Se", -2.07, -3.85, -0.49], ["Se", 2.1, -1.36, -3.88]]}}}, "notes": {"on all the methods": ["Charges from +3 to −3 were calculated, in a supercell of 48 atoms whose images lie 11.9 Å apart. There, at one mean-value k-point, away from Γ, VASP relaxed 73 defect structures with PBEsol, and then, with r²SCAN+rVV10, the best at each charge that the defect held. A relaxation stops, often at its first step in the second functional, once it is predicted to gain under 4 meV more in the first or 8 meV in the second (16 after its first step), and that gain is counted. One that runs out of steps may have up to 50 meV left. The size correction (after Kumagai and Oba) uses a static permittivity of 7.6 to 10.7 by axis.", "Only its likeliest places were calculated, so a lower one may have been missed.", "A guest that takes a host atom's site, and leaves that atom between the others, can count as this defect too, but the search often misses such forms. The values aren't compared with those of the two as separate defects, which may cost less.", "Only the nearest neighbours are listed, so longer bonds may be left out.", "Every value leaves out spin–orbit coupling, which in r²SCAN+rVV10 narrows the host's gap by 0.02 eV (3%).", "The host was relaxed with its symmetry kept. On a coarser k-mesh that both codes took, VASP's gap with the supercell's PAW files differs from our DFT code's in HSE06 by −0.017 eV (−1.5%), and in DD-RSH-CAM by −0.008 eV (−0.5%).", "DD-RSH-CAM's share of exact exchange comes from the electronic permittivity in r²SCAN, and wasn't made self-consistent. Fitted to the screening in the random-phase approximation on r²SCAN's bands, its inverse range is 1.18 Å⁻¹.", "The search can miss a lower structure. In the quickest 59 settled defects of a random sample, twelve further random starting structures at each charge that they held lowered the least energy at some Fermi level by over 0.1 eV in 8, in r²SCAN's first supercell, and by up to 1.3 eV (26% of that gap). This record's search had no such random structures.", "These energies are the first supercell's alone, at one k-point. ", "To scale any error here, 0.1 eV is 8.7% of this crystal's gap in HSE06. The tests and other runs of ours that the methods' notes cite mostly used earlier builds of the programs."], "on r²SCAN+rVV10": ["The band edges are HSE06's, by our DFT code, 1.2 eV apart, with the top placed by VASP. Aligned by the mean electrostatic potential, HSE06's valence-band top lies 0.20 eV below r²SCAN+rVV10's, and its conduction-band bottom 0.17 eV above r²SCAN+rVV10's, whose gap is 0.79 eV with the supercell's settings. Unless it is said below, a deep level stays put while those edges move, so its depth changes by that edge's shift.", "The defect's levels aren't settled, since at a charge of +3 a rearrangement reached the far half of the cell. Started from the same rearrangement, the perfect supercell gains nothing that matters in PBEsol, so the rearrangement is the defect's own, and reaches too far for this cell.", "The study goes on without counting those runs of the defect, so none of the numbers below is settled. As the Fermi level rises through the gap, the defect's charge goes from +3 to +1, then 0, then −1. (+3/+1) lies 0.04 eV above the valence-band top and 1.12 eV below the conduction-band bottom. It takes more than one electron at once, but there the charge +2 lies 0.04 eV higher, so near that a negative U isn't shown. (+1/0) lies 0.28 eV above the valence-band top and 0.87 eV below the conduction-band bottom. (0/−1) lies 0.95 eV above the valence-band top and 0.21 eV below the conduction-band bottom.", "At a charge of +3, it has 3 Se at 2.00 Å. At a charge of +1, it has 2 Se at 1.97 Å and 1 In at 2.20 Å, and 2 In atoms have moved 0.9 to 1.0 Å away from it. At a charge of 0, with one unpaired electron and 36% of the atoms' spin on one Se, it has 1 Se at 1.84 Å, and one Se atom has moved 1.2 Å away from it. At a charge of −1, it has 1 Se at 1.88 Å and 2 In at 2.26 Å, and one Se atom has moved 1.2 Å away from it.", "At a charge of +1 the defect can capture an electron from the conduction-band bottom, which frees 0.87 eV. Its luminescence isn't settled, since its levels aren't, so these numbers are only for information. The atoms then rearrange, by 17.7 amu^½ Å in mass-weighted distance, and give 0.98 eV to phonons, which is more than that, so it gives off no light. Of that relaxation, 0.06 eV is the correction for the cell's size, mostly for the ions' polarisation beyond it. The motion and its forces are only those within the cell. An atom moves by 1.5 Å or more, even to the nearest copy of the final structure. By the forces that set off that motion, the phonons' mean energy is 9 meV, and so the Huang–Rhys factor is 113. The two states' parabolas cross 0.00 eV up, which is the classical barrier to capture without light. Any error in HSE06's gap passes into these energies.", "At a charge of +3 and −3 at least one starting structure didn't settle, or moved atoms too far out for this cell, and is left out. The spin isn't settled, since with two unpaired electrons the charge of −1 lies only about 0.15 eV higher than with none. That near the valence-band top, and at so high a charge, (+3/+1) may not lie in the gap at all, given the error of the correction for the cell's size.", "These further numbers aren't settled. Another state at a charge of +3 isn't counted, since a rearrangement reached the far half of the cell. If it is counted, then by r²SCAN+rVV10's own states, at +3, +2, +1, 0, −1, −2 and −3, (+3/+1) lies 0.05 eV above the valence-band top.", "The chemical potentials rest on energies at 0 K in r²SCAN+rVV10, by our DFT code, of the elements, the host and any competing phases, each relaxed within its symmetry and searched for lower magnetic states in small cells. Those phases were picked from lists of known and predicted crystals by earlier calculations and learned potentials' estimates, so one may have been missed. Unmeasured cells that seem to be only the host with a little of the guest weren't counted."], "on HSE06": ["The defect's levels aren't settled, since at a charge of +3 a rearrangement reached the far half of the cell. Started from the same rearrangement, the perfect supercell gains nothing that matters in PBEsol, so the rearrangement is the defect's own, and reaches too far for this cell. The study goes on without counting those runs of the defect, so none of the numbers below is settled.", "Our DFT code then relaxed the perfect cell and nine of the defect's structures in HSE06, on the same lattice but without dispersion forces. The perfect cell's atoms moved by up to 0.03 Å, which gained 0.04 eV, and the defect's structures were given the same moves beforehand. The valence-band top and the gap of 1.15 eV are HSE06's by our DFT code for the crystal's own cell, whose atoms were relaxed likewise, but on a k-mesh and with its symmetry kept. That narrowed the gap by 0.01 eV.", "At each structure's end our DFT code searched for a lower electronic state, with the net spin free. The atoms were held in that search, so it can miss a state that is lower only once they have moved. For the states that count it found none more than 0.03 eV lower.", "As the Fermi level rises through the gap, the defect's charge goes from +3 to +1, then 0, then −1. (+3/+1) lies 0.08 eV above the valence-band top and 1.06 eV below the conduction-band bottom. It takes more than one electron at once (negative U), and there the charge +2 lies 0.14 eV higher. (+1/0) lies 0.36 eV above the valence-band top and 0.78 eV below the conduction-band bottom. (0/−1) lies 0.93 eV above the valence-band top and 0.21 eV below the conduction-band bottom.", "Counting from the valence-band top, the study from r²SCAN+rVV10's energies, in HSE06's gap of 1.16 eV on r²SCAN's structure, has (+3/+1) at 0.04 eV; (+1/0) at 0.28 eV; (0/−1) at 0.95 eV.", "At a charge of +3, it has 3 Se at 1.99 Å. At a charge of +1, it has 2 Se at 1.96 Å and 1 In at 2.20 Å, and 2 In atoms have moved 0.8 to 1.0 Å away from it. At a charge of 0, with one unpaired electron and 35% of the atoms' spin on one Se, it has 1 Se at 1.82 Å, and one Se atom has moved 1.1 Å away from it. At a charge of −1, it has 1 Se at 1.87 Å and 2 In at 2.26 Å, and one Se atom has moved 1.2 Å away from it.", "The defect's own relaxation in HSE06 gained 0.03 eV at +3, 0.02 eV at +2, 0.01 eV at +1, 0.01 eV at 0, 0.02 eV at −1, 0.02 eV at −2 and 0.03 eV at −3.", "At a charge of +1 the defect can capture an electron from the conduction-band bottom, which frees 0.78 eV. Its luminescence isn't settled, since its levels aren't, so these numbers are only for information. The atoms then rearrange, by 17.5 amu^½ Å in mass-weighted distance, and give 0.99 eV to phonons, which is more than that, so it gives off no light. Of that relaxation, 0.06 eV is the correction for the cell's size, mostly for the ions' polarisation beyond it. The motion and its forces are only those within the cell. An atom moves by 1.5 Å or more, even to the nearest copy of the final structure. By the forces that set off that motion, the phonons' mean energy is 9 meV, and so the Huang–Rhys factor is 112. The two states' parabolas cross 0.01 eV up, which is the classical barrier to capture without light. Any error in HSE06's gap passes into these energies.", "At a charge of +3 and −3 at least one starting structure didn't settle, or moved atoms too far out for this cell, and is left out. That near the valence-band top, and at so high a charge, (+3/+1) may not lie in the gap at all, given the error of the correction for the cell's size.", "These further numbers aren't settled. Another state at a charge of +3 isn't counted, since a rearrangement reached the far half of the cell before the hybrid's own relaxation. If it is counted, then by HSE06's own states, at +3, +2, +1, 0, −1, −2 and −3, (+3/+1) lies 0.11 eV above the valence-band top."], "on DD-RSH-CAM": ["The defect's levels aren't settled, since at a charge of +3 a rearrangement reached the far half of the cell. Started from the same rearrangement, the perfect supercell gains nothing that matters in PBEsol, so the rearrangement is the defect's own, and reaches too far for this cell. The study goes on without counting those runs of the defect, so none of the numbers below is settled.", "Our DFT code then relaxed the perfect cell and nine of the defect's structures in DD-RSH-CAM, on the same lattice but without dispersion forces. The perfect cell's atoms moved by up to 0.01 Å, which gained 0.04 eV, and the defect's structures were given the same moves beforehand. The valence-band top and the gap of 1.45 eV are DD-RSH-CAM's by our DFT code for the crystal's own cell, whose atoms were relaxed likewise, but on a k-mesh and with its symmetry kept. That narrowed the gap by 0.03 eV. DD-RSH-CAM's share of exact exchange falls from 100% at short range to 14% at long range, which is the inverse of the crystal's electronic permittivity, and is half way between at 0.4 Å.", "At each structure's end our DFT code searched for a lower electronic state, with the net spin free. The atoms were held in that search, so it can miss a state that is lower only once they have moved. For the states that count it found none more than 0.03 eV lower.", "As the Fermi level rises through the gap, the defect's charge goes from +3 to +1, then 0, then −1. (+3/+1) lies 0.21 eV above the valence-band top and 1.23 eV below the conduction-band bottom. It takes more than one electron at once, but there the charge +2 lies 0.09 eV higher, so near that a negative U isn't shown. (+1/0) lies 0.52 eV above the valence-band top and 0.93 eV below the conduction-band bottom. (0/−1) lies 1.08 eV above the valence-band top and 0.36 eV below the conduction-band bottom.", "Counting from the valence-band top, the study from r²SCAN+rVV10's energies, in HSE06's gap of 1.2 eV, has (+3/+1) at 0.04 eV; (+1/0) at 0.28 eV; (0/−1) at 0.95 eV. That puts (+3/+1) 1.12 eV, (+1/0) 0.87 eV and (0/−1) 0.21 eV below HSE06's conduction-band bottom.", "At a charge of +3, it has 3 Se at 2.00 Å. At a charge of +1, it has 2 Se at 1.97 Å and 1 In at 2.20 Å, and 2 In atoms have moved 0.8 to 1.0 Å away from it. At a charge of 0, with one unpaired electron and 35% of the atoms' spin on one Se, it has 1 Se at 1.83 Å, and one Se atom has moved 1.1 Å away from it. At a charge of −1, it has 1 Se at 1.87 Å and 2 In at 2.26 Å, and one Se atom has moved 1.2 Å away from it.", "The defect's own relaxation in DD-RSH-CAM gained 0.02 eV at +3, 0.01 eV at +2, 0.01 eV at +1, 0.01 eV at 0, 0.01 eV at −1, 0.01 eV at −2 and 0.02 eV at −3.", "At a charge of +1 the defect can capture an electron from the conduction-band bottom, which frees 0.93 eV. Its luminescence isn't settled, since its levels aren't, so these numbers are only for information. The atoms then rearrange, by 17.6 amu^½ Å in mass-weighted distance, and give 0.92 eV to phonons, so the emission peaks at 0.00 eV. Of that relaxation, 0.06 eV is the correction for the cell's size, mostly for the ions' polarisation beyond it. The motion and its forces are only those within the cell. An atom moves by 1.5 Å or more, even to the nearest copy of the final structure. By the forces that set off that motion, the phonons' mean energy is 8 meV, and so the Huang–Rhys factor is 112. That makes the band 0.20 eV wide at half its height in the cold, and 0.52 eV at 300 K. The two states' parabolas cross 0.00 eV up, which is the classical barrier to capture without light. Any error in DD-RSH-CAM's gap passes into these energies.", "At a charge of +3 and −3 at least one starting structure didn't settle, or moved atoms too far out for this cell, and is left out. That near the valence-band top, and at so high a charge, (+3/+1) may not lie in the gap at all, given the error of the correction for the cell's size.", "These further numbers aren't settled. Another state at a charge of +3 isn't counted, since a rearrangement reached the far half of the cell before the hybrid's own relaxation. If it is counted, then by DD-RSH-CAM's own states, at +3, +2, +1, 0, −1, −2 and −3, (+3/+1) lies 0.26 eV above the valence-band top."]}, "run_times": ["HSE06 single point, with a search for lower states, in our DFT code, 2 runs (48 to 49 atoms): 332 to 505 s each on 8 vCPUs (AMD EPYC, Intel Xeon).", "HSE06 relaxation, with a search for lower states, in our DFT code, 11 runs (48 to 49 atoms): 190 to 1,022 s each on 8 vCPUs (AMD EPYC, Intel Xeon).", "HSE06 band edges of the host in our DFT code (4 atoms): 7 s on 16 vCPUs (AMD EPYC).", "HSE06 relaxation of the host's own cell in our DFT code (4 atoms): 19 s on 8 vCPUs (Intel Xeon).", "HSE06 band edges of the host in our DFT code (4 atoms): 14 s on 8 vCPUs (Intel Xeon).", "DD-RSH-CAM single point, with a search for lower states, in our DFT code, 2 runs (48 to 49 atoms): 323 to 1,081 s each on 8 vCPUs (Intel Xeon).", "DD-RSH-CAM relaxation, with a search for lower states, in our DFT code, 11 runs (48 to 49 atoms): 274 to 1,146 s each on 8 vCPUs (AMD EPYC, Intel Xeon).", "DD-RSH-CAM band edges of the host in our DFT code (4 atoms): 10 s on 16 vCPUs (AMD EPYC).", "DD-RSH-CAM relaxation of the host's own cell in our DFT code (4 atoms): 23 s on 8 vCPUs (Intel Xeon).", "DD-RSH-CAM band edges of the host in our DFT code (4 atoms): 13 s on 8 vCPUs (AMD EPYC)."]}